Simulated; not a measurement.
{"formula": "Sc4RuPd2Sn", "space_group": "R-3m", "property": "relaxed structure and formation energy", "method": {"name": "r²SCAN", "program": "dft", "known_error": "On alloys and other crystals with few anions or none in our tests, it missed measured formation enthalpies by 0.05 eV per atom and volumes by 1.5% on average. Its competing phases and elements may have used any of our builds. Put on one zero, their energies agreed within 0.13 meV per atom in nine of ten, but about one magnetic run in fifty ended in another state."}, "notes": ["A learned potential took the relaxation's first steps, and DFT finished it. No distortion of lower symmetry was looked for, except any that an order of spins or orbitals brings, so the crystal may be unstable against one.", "The values with spin–orbit coupling rest on a further run, with no atom moved. All the others leave it out.", "The hull is built from a list of measured and predicted phases of these elements, in the same method. Most of those were relaxed by a learned potential and then loosely by DFT, which in a few left the potential's cell as it was.", "In our tests the cohesive energies of 22 transition metals missed by 0.4 eV per atom on average, and a compound carries its elements' errors in proportion.", "The states at the Fermi level are averaged over about 0.1 eV.", "A label such as Sc1 counts that element's sites, in the structure's order.", "Our list of phases has no other structure of this formula, so none was compared.", "r²SCAN puts grey tin, the reference for Sn, about 0.1 eV per atom too far below white tin, the metal (against the real difference in Mehl et al., arXiv:2010.07168). So a metal's formation energy can be about 0.1 eV too high for each Sn atom, as our fit to measured intermetallics also finds, with a wide scatter. That changes its energy above the hull only where elemental Sn is a competing phase."], "values": {"formation_energy_eV_per_atom": -0.782, "energy_above_hull_meV_per_atom": 61, "cohesive_energy_eV_per_atom": 5.02, "band_gap_eV": 0.0, "states_at_fermi_level_per_eV_per_atom": 0.28, "unenhanced_sommerfeld_coefficient_mJ_per_K2_per_mol_of_atoms": 0.66, "density_g_per_cm3": 6.82, "volume_Å3_per_atom": 18.63, "magnetic_order": "none", "formation_energy_with_spin_orbit_eV_per_atom": -0.779, "band_gap_with_spin_orbit_eV": 0.0, "states_at_fermi_level_with_spin_orbit_per_eV_per_atom": 0.28, "dimensions_of_bonding": 3, "is_polar": false, "nearest_neighbours_Å": {"Sc–Ru": 2.68, "Sc–Pd": 2.78, "Sc–Sn": 2.97}, "neighbours": {"Sc1": "1 Ru at 2.68 Å, 4 Pd (3 at 2.81 and 1 at 3.13 Å), 3 Sn at 2.97 Å and 6 Sc (3 at 3.30 and 3 at 3.63 Å)", "Sc2": "4 Pd (1 at 2.78 and 3 at 2.95 Å), 3 Ru at 2.84 Å, 1 Sn at 3.07 Å and 6 Sc (3 at 3.17 and 3 at 3.30 Å)", "Ru": "8 Sc (2 at 2.68 and 6 at 2.84 Å) [cube]", "Pd": "8 Sc at 2.78 to 3.13 Å and 3 Sn at 3.33 Å", "Sn": "8 Sc (6 at 2.97 and 2 at 3.07 Å) and 6 Pd at 3.33 Å"}, "shortest_distances_of_other_pairs_Å": {"Ru–Pd": 3.35}, "lowest_mixture_of_other_formulas": [{"formula": "Sc2RuPd", "space_group": "P4/mmm", "share_of_atoms": 0.45, "formation_energy_eV_per_atom": -0.845, "structure_is_from": "OQMD"}, {"formula": "Sc2Pd2Sn", "space_group": "P4/mbm", "share_of_atoms": 0.25, "formation_energy_eV_per_atom": -0.9, "structure_is_by_analogy": true}, {"formula": "Sc5Sn3", "space_group": "P6_3/mcm", "share_of_atoms": 0.2, "formation_energy_eV_per_atom": -0.753, "structure_is_from": "the Materials Project"}, {"formula": "Sc4RuPd3", "space_group": "P4/mmm", "share_of_atoms": 0.1, "formation_energy_eV_per_atom": -0.87, "structure_is_from": "Alexandria"}], "energy_above_that_mixture_meV_per_atom": 61}, "structure": {"cell": {"a": 4.705, "c": 23.32}, "sites": [["Sc", "6c", 0, 0, 0.1149], ["Sc", "6c", 0, 0, 0.3682], ["Ru", "3a", 0, 0, 0], ["Pd", "6c", 0, 0, 0.249], ["Sn", "3b", 0, 0, 0.5]], "relaxed_in": "r²SCAN", "before_relaxation": {"source": "a calculated one from the Alexandria database", "space_group": "R-3m", "cell": {"a": 4.728, "c": 23.363}, "sites": [["Sc", "6c", 0, 0, 0.115], ["Sc", "6c", 0, 0, 0.3682], ["Ru", "3a", 0, 0, 0], ["Pd", "6c", 0, 0, 0.2478], ["Sn", "3b", 0, 0, 0.5]]}}, "notes_on_the_results": {"notes": ["The formation energy is relative to hcp Sc (ferromagnetic in r²SCAN, unlike the real metal; the moments lower that metal by about 40 meV per Sc atom), hcp Ru, fcc Pd (ferromagnetic in r²SCAN, unlike the real metal; the moments lower that metal by about 10 meV per Pd atom) and grey Sn.", "No lower state came from starting with parallel spins.", "Its electrons could fill whole bands, but these overlap the next by at least 1.09 eV."]}, "run_times": {"relaxation_and_ground_state": ["The learned potential PET-MAD, first guess at the structure, which DFT may not use (8 atoms): 10 s on 4 vCPUs (Intel Xeon).", "r²SCAN single point, 5 runs (8 atoms): from 10 s (64 k-points, spin-polarised) to 17 s (256 k-points, spin-polarised, light settings) on 4 vCPUs, summing to 69 s.", "r²SCAN relaxation (8 atoms, 256 k-points, 6 steps): 22 s on 4 vCPUs (AMD EPYC).", "r²SCAN single point with band energies (8 atoms, 338 k-points, bands at 154 k-points): 9 s on 16 vCPUs (AMD EPYC).", "r²SCAN single point with density of states (8 atoms, 108 k-points, 864-point k-mesh for the density of states): 13 s on 4 vCPUs (AMD EPYC).", "r²SCAN+SOC single point with density of states (8 atoms, 108 k-points, 864-point k-mesh for the density of states): 15 s on 16 vCPUs (AMD EPYC).", "Together these used 14 vCPU-minutes."]}}